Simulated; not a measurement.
{"formula": "CdSiAsP", "space_group": "Cc", "property": "point defect", "of": {"defect": "P on As's site"}, "method": {"name": "r²SCAN supercell at one k-point, searched from several starting structures in PBEsol, corrected for its size, and set against HSE06's band edges", "program": "VASP 6.6.1, with our DFT code for the band edges and the permittivity, and pydefect 0.10.1 for the correction"}, "notes": ["Charges from +2 to −2 were calculated, in a supercell of 48 atoms whose images lie 10.6 Å apart. There, at one mean-value k-point, away from Γ, VASP relaxed 17 defect structures with PBEsol, and then, with r²SCAN, the best at each charge that the defect held. A relaxation stops, often at its first step in the second functional, once it is predicted to gain under 4 meV more in the first or 8 meV in the second, and that gain is counted. One that runs out of steps may have up to 50 meV left. The size correction (after Kumagai and Oba) uses a static permittivity of 12.5 to 13.2 by axis.", "An electron that might trap itself beside it wasn't sought. Only the nearest neighbours are listed, so longer bonds may be left out.", "The remaining notes are on the crystal's structure and ground state.", "The gap in r²SCAN is typically 20 to 30% too narrow, by our tests."], "caution": "Some of these results are doubtful; see the notes after them.", "values": {"host_band_gap_eV": 1.82, "stable_charges": [0], "transition_levels": [], "formation_energy_with_fermi_level_at_valence_band_top_eV": {"0": 0.03}, "formation_energy_with_fermi_level_in_mid_gap_eV": 0.03, "growth_for_these_energies": {"favours_the_defect": "most", "chemical_potentials_from_elements_at_0_K_eV": {"P": -0.17, "As": 0.0}, "in_equilibrium_with": ["solid CdSiAs₂ from the Materials Project", "solid CdSiP₂ from the Materials Project"]}}, "structure": {"cell": {"a": 8.217, "b": 8.213, "c": 6.694, "beta": 127.05}, "sites": [["Cd", "4a", 0, 0.1332, 0], ["Si", "4a", 0.0128, 0.38, 0.5], ["As", "4a", 0.1545, 0.1443, 0.7493], ["P", "4a", 0.1121, 0.3991, 0.251]], "relaxed_in": "r²SCAN", "starting_structure": "a calculated one from the Open Quantum Materials Database"}, "ground_state": {"method": "r²SCAN", "program": "our DFT code", "energy_above_hull_meV_per_atom": 3, "magnetic_order": "none"}, "notes_on_the_results": {"notes": ["Aligned by the mean electrostatic potential, HSE06's valence-band top lies 0.24 eV below r²SCAN's, and its conduction-band bottom 0.11 eV above r²SCAN's, whose gap is 1.46 eV with the supercell's settings. Unless it is said below, a deep level stays put while those edges move, so its depth changes by that edge's shift.", "The defect is neutral at every Fermi level, with no level in the gap.", "At a charge of 0, it has 2 Si at 2.26 to 2.29 Å and 2 Cd at 2.59 Å, where As had 2 Si at 2.36 Å and 2 Cd at 2.65 Å.", "These energies put the crystal 3 meV per atom above its competing phases of other formulas, which is within the functional's error, so it is taken as level with them, which narrows the chemical potentials' range or fixes them.", "With the Fermi level at the valence-band top, the formation energy is 1.90 eV at a charge of +2. By these runs that charge is never stable, and in a larger cell the defect may not keep it."], "on_the_method": {"known_error": "This sort of defect wasn't checked systematically, but donors' levels deeper than 0.1 eV were 0.4 eV from measured ones on average, and anion vacancies' 0.6 eV; formation energies were 0.5 eV off for Schottky and Frenkel pairs, nearly all in halides, and a like calculation of neutral oxygen vacancies was 0.8 eV off."}}, "run_times": {"this_property": ["Our DFT code, r²SCAN single point (8 atoms, 60 k-points): 10 s on 4 vCPUs (AMD EPYC).", "Our DFT code, HSE06 single point with band energies (8 atoms, 80 k-points, bands at 4 k-points): 86 s on 16 vCPUs (AMD EPYC).", "Our DFT code, r²SCAN single point with band energies (8 atoms, 5×5×5 k-mesh, bands at 4 k-points): 13 s on 4 vCPUs (AMD EPYC).", "Our DFT code, r²SCAN DFPT Γ-point phonons, permittivity and Born charges with their ground state (8 atoms, 128 k-points, further k-points of its own for the field's response): 90 s on 16 vCPUs (AMD EPYC).", "pydefect, finite-size charge corrections, 14 runs: 2 to 3 s each on 4 vCPUs, summing to 29 s.", "Its runs, timed or not, include those on the perfect crystal, and any on an element, but not those behind its hull of competing phases."]}}